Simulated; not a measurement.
{"material": "amorphous La₀.₇Zr₀.₃O₁.₆₅ on monolayer WS₂", "family": "amorphous insulators on monolayer channels", "design": {"channel": "WS2", "host": "La", "guest": "Zr", "share": 0.3, "nitrogen": 0}, "what": "one periodic stack of amorphous La₀.₇Zr₀.₃O₁.₆₅ and monolayer WS₂, with two interfaces", "formula": "La28W12Zr12H8O70S24", "method": "A stack is periodic, with one perfect trigonal prismatic sheet of 12 formula units between the two faces of a film of the insulator. The film was melted and quenched alone by the learned potential PET-MAD, with every mass set to 25 u, and four hydrogens on each face, which extra anions balance (two H₂O in an oxide). Restraints kept it within 21 Å, the anions apart, and each hydrogen on an anion near its face. That potential, with D3's dispersion, laid the sheet on the film and set the stack's height. Then r²SCAN+rVV10 relaxed its atoms for up to about eight steps at Γ, and r²SCAN at one other k-point lined up the sheet and the film's middle by the potentials at their atoms. The insulator's edges are medians over 6 cells of the glass alone, which PET-MAD quenched and r²SCAN relaxed. They are from PBE0 with 1/ε∞ of exact exchange, in one snapshot of PET-MAD's zero-point and 300 K vibrations. The sheet is cut from the 2H crystal, as r²SCAN+rVV10 relaxes that. Its edges are the free sheet's in HSE06, each moved as spin–orbit coupling moves r²SCAN's. The code is our DFT code, but for the crystal, the spin–orbit shifts and the glass's ε∞, which are VASP's.", "check_against_measurements": {"summary": "This method failed its check, against 20 barriers for holes by photoemission on MoS₂ and WS₂ of one or more layers. A change of insulator was 1.31 eV off (root mean square), where 0.5 was allowed and predicting no change gives 1.28. The values were 1.0 eV off, and the worst, one each of TiO₂ and ZnO, 2.5 eV. Three changes of channel on silica were 0.95 eV off, against 0.57. Six conduction edges by internal photoemission were from 0.4 eV too low to 1.4 eV too high. These figures are from before hydrogen was tethered to the anions in the melt. The channel's gap, which the barrier for electrons subtracts, is unchecked, as are the density, the permittivity and the bonds.", "properties": {}}, "caveats": ["The barriers rest on the dipoles of the film's faces, which the potential and the assumed amount of hydrogen set, and the standard errors leave that out. The potential feels no long-range field, and nothing keeps a film unpolarised. So a stack's barriers are for the film's middle, between faces whose own can differ by 2 eV. An insulator that is grown on a sheet may meet it quite differently, and its screening of the sheet's gap isn't included.", "A stack has a gap if r²SCAN gives it over 0.3 eV at its one k-point. The others are averaged in, and the mean is unsound if they are the majority.", "By our own rule, a cell is partly crystallised if its cations' strongest Bragg peak is over half a perfect crystal's. Glassy ones have 0.15 to 0.4 of it, and some lie between.", "The hybrid's gaps of these glasses can miss those of real films by about 2 eV either way. Silica's is 9.9 eV against a measured 8.9 (Afanas'ev and Stesmans, 2000).", "The quick quench leaves defects in some films, such as molecules of water, or silicon with under four anions."], "caution": "Some of these results are doubtful; see the notes after them.", "this_stack": {"electron_barrier_ev": 3.213, "hole_barrier_ev": 0.164, "r2scan_gap_at_one_k_point_ev": 1.553}, "mean_of_all_stacks": {"electron_barrier_ev": 3.221, "hole_barrier_ev": 0.154, "percent_with_a_gap": 100.0}, "partly_crystallised": false, "strongest_bragg_peak_of_the_cations": 0.446, "closest_pair_across_without_hydrogen": {"atoms": "S–O", "angstrom": 2.84}, "hydrogens_on_no_anion": 0, "oxygens_with_two_or_more_hydrogens": 0, "quench_ps": 15.0, "structure_from_learned_potential": {"lattice_angstrom": [[10.97, 0.0, 0.0], [-5.485, 9.5, 0.0], [0.0, 0.0, 23.757]], "sites_fractional": [["W", 0.1605, 0.6674, 0.0605], ["S", 0.8279, 0.3336, 0.9943], ["S", 0.8252, 0.331, 0.1262], ["W", 0.327, 0.9987, 0.0599], ["S", 0.9928, 0.6659, 0.9947], ["S", 0.9939, 0.6659, 0.1267], ["W", 0.1619, 0.1665, 0.0611], ["S", 0.828, 0.8327, 0.9952], ["S", 0.8276, 0.8345, 0.1266], ["W", 0.3282, 0.4996, 0.0615], ["S", 0.9932, 0.1666, 0.9963], ["S", 0.9949, 0.1666, 0.1258], ["W", 0.4932, 0.8338, 0.0588], ["S", 0.1612, 0.4998, 0.9965], ["S", 0.1608, 0.5009, 0.1269], ["W", 0.4944, 0.3333, 0.0613], ["S", 0.1601, 0.9999, 0.9947], ["S", 0.1617, 0.9998, 0.1264], ["W", 0.6625, 0.6665, 0.0613], ["S", 0.328, 0.3342, 0.996], ["S", 0.3277, 0.3335, 0.1275], ["W", 0.8267, 0.9992, 0.0603], ["S", 0.4973, 0.6654, 0.9957], ["S", 0.4945, 0.6699, 0.1248], ["W", 0.6604, 0.1661, 0.0591], ["S", 0.3263, 0.8323, 0.9932], ["S", 0.3275, 0.8329, 0.1257], ["W", 0.8271, 0.4991, 0.0609], ["S", 0.4932, 0.1669, 0.994], ["S", 0.494, 0.1648, 0.1256], ["W", 0.9944, 0.8329, 0.0609], ["S", 0.6606, 0.4997, 0.9952], ["S", 0.6611, 0.4997, 0.1271], ["W", 0.9929, 0.3331, 0.0612], ["S", 0.6616, 0.9992, 0.9933], ["S", 0.6589, 0.9987, 0.1246], ["O", 0.0974, 0.2456, 0.5281], ["Zr", 0.1953, 0.3746, 0.591], ["La", 0.6094, 0.6569, 0.3897], ["La", 0.6066, 0.3283, 0.4734], ["Zr", 0.8014, 0.7358, 0.6616], ["La", 0.2727, 0.9562, 0.4421], ["O", 0.6719, 0.1525, 0.4614], ["O", 0.9965, 0.3194, 0.6272], ["O", 0.7941, 0.8225, 0.5843], ["La", 0.6613, 0.162, 0.2485], ["O", 0.725, 0.1691, 0.3415], ["O", 0.7624, 0.3724, 0.5544], ["O", 0.1482, 0.1925, 0.8899], ["La", 0.1191, 0.3923, 0.7214], ["Zr", 0.8979, 0.5929, 0.5379], ["O", 0.7306, 0.8599, 0.7013], ["O", 0.5067, 0.2421, 0.2663], ["O", 0.9714, 0.1393, 0.7215], ["O", 0.8187, 0.4006, 0.2636], ["La", 0.5599, 0.0083, 0.5475], ["La", 0.8117, 0.0121, 0.7924], ["O", 0.6702, 0.1182, 0.6472], ["La", 0.9186, 0.2979, 0.4947], ["O", 0.7687, 0.5484, 0.3597], ["O", 0.116, 0.7021, 0.3871], ["O", 0.0177, 0.5266, 0.8654], ["O", 0.3782, 0.6407, 0.3469], ["La", 0.5492, 0.6274, 0.5469], ["O", 0.1063, 0.4064, 0.4206], ["O", 0.8707, 0.4736, 0.4499], ["La", 0.2287, 0.06, 0.8437], ["La", 0.2924, 0.4524, 0.2891], ["O", 0.4754, 0.786, 0.6024], ["O", 0.4125, 0.167, 0.6434], ["O", 0.8284, 0.0548, 0.2399], ["O", 0.8888, 0.7005, 0.7333], ["O", 0.8009, 0.0759, 0.5415], ["La", 0.8514, 0.0572, 0.6326], ["La", 0.3064, 0.7695, 0.8271], ["O", 0.2338, 0.8636, 0.6098], ["O", 0.7208, 0.5892, 0.4939], ["O", 0.9834, 0.2838, 0.8198], ["La", 0.2341, 0.2877, 0.4429], ["O", 0.1878, 0.2105, 0.645], ["O", 0.0245, 0.2785, 0.2943], ["O", 0.751, 0.7948, 0.8606], ["O", 0.2986, 0.5493, 0.5425], ["O", 0.0221, 0.926, 0.6597], ["O", 0.2616, 0.5546, 0.7886], ["O", 0.4301, 0.1143, 0.5206], ["La", 0.29, 0.6363, 0.4393], ["Zr", 0.2576, 0.7023, 0.5787], ["La", 0.1162, 0.7582, 0.6923], ["O", 0.5499, 0.8294, 0.8028], ["O", 0.4336, 0.5202, 0.4533], ["Zr", 0.536, 0.3907, 0.7876], ["O", 0.3305, 0.4746, 0.6671], ["O", 0.5585, 0.5816, 0.7736], ["O", 0.0153, 0.9839, 0.7957], ["O", 0.4118, 0.2064, 0.4141], ["O", 0.3583, 0.833, 0.7314], ["La", 0.6254, 0.8116, 0.2432], ["O", 0.1416, 0.5717, 0.2756], ["La", 0.7994, 0.3694, 0.65], ["La", 0.4692, 0.7088, 0.7007], ["O", 0.4434, 0.9087, 0.3925], ["La", 0.9005, 0.7193, 0.8261], ["O", 0.1478, 0.0587, 0.4786], ["Zr", 0.5479, 0.6759, 0.8462], ["Zr", 0.374, 0.1992, 0.3324], ["O", 0.8341, 0.7822, 0.2672], ["O", 0.5073, 0.5762, 0.2408], ["Zr", 0.6578, 0.0069, 0.4005], ["Zr", 0.8519, 0.3619, 0.8082], ["O", 0.3267, 0.2766, 0.7491], ["La", 0.1864, 0.4218, 0.873], ["O", 0.7026, 0.1682, 0.7874], ["Zr", 0.9291, 0.6708, 0.4132], ["O", 0.6319, 0.8349, 0.4595], ["O", 0.6047, 0.5706, 0.6434], ["O", 0.2007, 0.2155, 0.3406], ["O", 0.3917, 0.366, 0.5735], ["O", 0.9377, 0.4515, 0.7368], ["La", 0.6674, 0.4954, 0.2703], ["La", 0.3052, 0.8129, 0.3089], ["O", 0.1899, 0.6073, 0.6556], ["O", 0.4938, 0.919, 0.2499], ["La", 0.8863, 0.9332, 0.4888], ["O", 0.4742, 0.427, 0.3358], ["La", 0.9292, 0.4023, 0.3454], ["Zr", 0.4326, 0.3594, 0.6592], ["O", 0.8872, 0.0913, 0.4175], ["O", 0.064, 0.5617, 0.5396], ["O", 0.3781, 0.657, 0.8894], ["O", 0.8977, 0.6237, 0.6226], ["O", 0.2364, 0.9874, 0.7444], ["O", 0.6878, 0.8815, 0.3388], ["O", 0.4754, 0.1734, 0.8182], ["Zr", 0.1239, 0.0777, 0.7169], ["La", 0.2354, 0.0677, 0.5762], ["O", 0.7272, 0.4538, 0.8266], ["La", 0.4836, 0.0775, 0.7148], ["O", 0.1369, 0.8308, 0.8559], ["O", 0.5991, 0.357, 0.7127], ["O", 0.0093, 0.7712, 0.4909], ["O", 0.4417, 0.434, 0.8652], ["O", 0.8848, 0.8286, 0.3991], ["O", 0.3372, 0.82, 0.5043], ["La", 0.9456, 0.0225, 0.3329], ["O", 0.2558, 0.9874, 0.3366], ["H", 0.964, 0.2378, 0.2619], ["H", 0.0753, 0.5419, 0.2449], ["H", 0.8846, 0.0746, 0.2062], ["H", 0.9, 0.7975, 0.2374], ["H", 0.0632, 0.1389, 0.9115], ["H", 0.4525, 0.4043, 0.9021], ["H", 0.563, 0.1709, 0.8235], ["H", 0.0025, 0.5592, 0.9011]]}, "structure_after_r2scan": {"lattice_angstrom": [[10.97, 0.0, 0.0], [-5.485, 9.5, 0.0], [0.0, 0.0, 23.757]], "sites_fractional": [["W", 0.1632, 0.6795, 0.0613], ["S", 0.8307, 0.3456, 0.9946], ["S", 0.828, 0.3425, 0.1273], ["W", 0.329, 0.0105, 0.0612], ["S", 0.9952, 0.6778, 0.9955], ["S", 0.9965, 0.6778, 0.128], ["W", 0.1633, 0.1782, 0.0621], ["S", 0.8294, 0.844, 0.9958], ["S", 0.8309, 0.8464, 0.1281], ["W", 0.3316, 0.5122, 0.063], ["S", 0.9957, 0.1777, 0.9965], ["S", 0.9961, 0.178, 0.1278], ["W", 0.495, 0.8442, 0.0603], ["S", 0.1637, 0.5117, 0.9971], ["S", 0.1628, 0.5122, 0.128], ["W", 0.4961, 0.3449, 0.0627], ["S", 0.1622, 0.0117, 0.9957], ["S", 0.1635, 0.0109, 0.1281], ["W", 0.6636, 0.6787, 0.063], ["S", 0.3299, 0.3451, 0.997], ["S", 0.3296, 0.3448, 0.1292], ["W", 0.8291, 0.011, 0.0614], ["S", 0.4987, 0.6769, 0.9963], ["S", 0.4966, 0.6809, 0.128], ["W", 0.6628, 0.1783, 0.06], ["S", 0.3288, 0.8447, 0.9943], ["S", 0.3294, 0.8445, 0.1273], ["W", 0.8297, 0.5105, 0.0617], ["S", 0.4948, 0.1789, 0.995], ["S", 0.4965, 0.1765, 0.1273], ["W", 0.9963, 0.8445, 0.0618], ["S", 0.6627, 0.5118, 0.9964], ["S", 0.6636, 0.5111, 0.1285], ["W", 0.9951, 0.3441, 0.062], ["S", 0.663, 0.0107, 0.9941], ["S", 0.6612, 0.0112, 0.1259], ["O", 0.093, 0.2534, 0.5328], ["Zr", 0.1744, 0.3885, 0.5959], ["La", 0.6208, 0.6436, 0.391], ["La", 0.5861, 0.3196, 0.4844], ["Zr", 0.8078, 0.7368, 0.6602], ["La", 0.2688, 0.95, 0.4446], ["O", 0.6553, 0.1397, 0.4626], ["O", 0.9795, 0.3138, 0.633], ["O", 0.811, 0.8283, 0.5844], ["La", 0.6549, 0.1373, 0.2537], ["O", 0.7309, 0.1553, 0.3436], ["O", 0.7589, 0.3663, 0.5566], ["O", 0.1459, 0.1976, 0.8962], ["La", 0.1313, 0.3878, 0.7258], ["Zr", 0.9015, 0.5832, 0.5366], ["O", 0.7407, 0.8648, 0.7003], ["O", 0.4967, 0.2168, 0.2704], ["O", 0.9898, 0.1402, 0.722], ["O", 0.8105, 0.3794, 0.2594], ["La", 0.5587, 0.0055, 0.5518], ["La", 0.8167, 0.0203, 0.7884], ["O", 0.658, 0.1116, 0.6481], ["La", 0.9073, 0.2842, 0.491], ["O", 0.7825, 0.539, 0.3551], ["O", 0.1175, 0.6907, 0.3861], ["O", 0.0423, 0.5462, 0.8609], ["O", 0.3956, 0.6488, 0.3355], ["La", 0.5525, 0.6272, 0.5445], ["O", 0.1143, 0.4083, 0.4126], ["O", 0.8693, 0.4681, 0.4513], ["La", 0.2327, 0.0669, 0.8469], ["La", 0.2806, 0.4373, 0.2915], ["O", 0.4772, 0.7815, 0.599], ["O", 0.3562, 0.143, 0.6623], ["O", 0.8039, 0.0164, 0.2406], ["O", 0.8951, 0.7023, 0.7318], ["O", 0.7965, 0.0676, 0.542], ["La", 0.8617, 0.0593, 0.632], ["La", 0.2977, 0.7735, 0.8207], ["O", 0.2352, 0.8554, 0.6062], ["O", 0.7293, 0.595, 0.4903], ["O", 0.9931, 0.2936, 0.8226], ["La", 0.2278, 0.2839, 0.4476], ["O", 0.1848, 0.2264, 0.6424], ["O", 0.0178, 0.2639, 0.2866], ["O", 0.7448, 0.8038, 0.8583], ["O", 0.3043, 0.5423, 0.5407], ["O", 0.0377, 0.9291, 0.6603], ["O", 0.288, 0.5594, 0.7902], ["O", 0.4177, 0.1028, 0.5267], ["La", 0.3045, 0.6386, 0.4336], ["Zr", 0.2604, 0.6988, 0.5733], ["La", 0.1156, 0.7475, 0.6883], ["O", 0.552, 0.8474, 0.7969], ["O", 0.4376, 0.5104, 0.4505], ["Zr", 0.537, 0.3952, 0.7864], ["O", 0.3395, 0.4749, 0.6662], ["O", 0.5664, 0.5875, 0.7708], ["O", 0.0214, 0.9897, 0.7994], ["O", 0.4055, 0.2009, 0.4176], ["O", 0.351, 0.821, 0.7248], ["La", 0.5906, 0.7741, 0.2564], ["O", 0.1291, 0.5617, 0.2744], ["La", 0.8, 0.3669, 0.6532], ["La", 0.4791, 0.7125, 0.6958], ["O", 0.4362, 0.899, 0.3887], ["La", 0.902, 0.7352, 0.8238], ["O", 0.1386, 0.0522, 0.4826], ["Zr", 0.5435, 0.689, 0.8393], ["Zr", 0.3671, 0.1914, 0.3359], ["O", 0.7959, 0.7402, 0.2624], ["O", 0.4764, 0.5384, 0.2307], ["Zr", 0.6459, 0.9922, 0.4046], ["Zr", 0.8657, 0.3785, 0.807], ["O", 0.3123, 0.2685, 0.7637], ["La", 0.2016, 0.434, 0.8735], ["O", 0.72, 0.1894, 0.7803], ["Zr", 0.9324, 0.6627, 0.4126], ["O", 0.6214, 0.8229, 0.4604], ["O", 0.6103, 0.5784, 0.6421], ["O", 0.1957, 0.2121, 0.3437], ["O", 0.4277, 0.3604, 0.5683], ["O", 0.961, 0.4695, 0.737], ["La", 0.6571, 0.4711, 0.2685], ["La", 0.2876, 0.8063, 0.3068], ["O", 0.1894, 0.5845, 0.647], ["O", 0.4752, 0.8988, 0.2445], ["La", 0.8834, 0.9213, 0.4887], ["O", 0.4774, 0.4209, 0.3341], ["La", 0.9267, 0.3968, 0.3449], ["Zr", 0.434, 0.3613, 0.6515], ["O", 0.8858, 0.0885, 0.421], ["O", 0.0624, 0.5415, 0.5405], ["O", 0.3849, 0.6795, 0.8891], ["O", 0.9, 0.6198, 0.6212], ["O", 0.2309, 0.9672, 0.7549], ["O", 0.6864, 0.8723, 0.3448], ["O", 0.4828, 0.179, 0.82], ["Zr", 0.1473, 0.0825, 0.7173], ["La", 0.2182, 0.0578, 0.5783], ["O", 0.7332, 0.4597, 0.8244], ["La", 0.4823, 0.0725, 0.7179], ["O", 0.1338, 0.8321, 0.8655], ["O", 0.5861, 0.3521, 0.7098], ["O", 0.0187, 0.7621, 0.4903], ["O", 0.4546, 0.4522, 0.8669], ["O", 0.8881, 0.8203, 0.3979], ["O", 0.3386, 0.812, 0.5], ["La", 0.9359, 0.0232, 0.3348], ["O", 0.2428, 0.9801, 0.3391], ["H", 0.9634, 0.2459, 0.2525], ["H", 0.0569, 0.5231, 0.2457], ["H", 0.8673, 0.0305, 0.2101], ["H", 0.8825, 0.7625, 0.2435], ["H", 0.048, 0.1462, 0.8854], ["H", 0.487, 0.4362, 0.9025], ["H", 0.5738, 0.1835, 0.824], ["H", 0.0499, 0.6206, 0.8852]]}, "definitions": "The barrier for holes is the channel's valence edge less the insulator's, and that for electrons is the insulator's conduction edge less the channel's. By our own rule, the glass's valence edge passes over one filled level for every 20 anions, which in oxides usually puts it 0.2 to 0.7 eV under the highest, and with nitrogen can put it further. Its conduction edge passes over up to as many empty levels that are spread over fewer than ten atoms.", "notes_on_the_results": {"caveats": ["Half or more of this design's stacks partly crystallised, so its mean barriers aren't those of a wholly amorphous insulator."]}, "run_times": ["r²SCAN and HSE06 on the channel in our DFT code, 2 runs (3 to 12 atoms): 22 to 28 s each on 16 vCPUs (AMD EPYC, Intel Xeon).", "melt, quench and vibrations of the glass with PET-MAD, 6 runs (98 atoms): 1,840 to 1,894 s each on 4 vCPUs (AMD EPYC).", "r²SCAN relaxation of the glass in our DFT code, 6 runs (98 atoms): 285 to 915 s each on 16 vCPUs (AMD EPYC, Intel Xeon).", "levels of the glass in our DFT code, once with HSE06 and twice with dielectric-dependent PBE0, 6 runs (98 atoms): 290 to 583 s each on 16 vCPUs (AMD EPYC).", "melt and quench of the film with PET-MAD, 16 runs (118 atoms): 759 to 1,712 s each on 4 vCPUs (AMD EPYC, Intel Xeon).", "relaxation of the sheet on the film with PET-MAD and D3, 16 runs (154 atoms): 319 to 630 s each on 4 vCPUs (AMD EPYC, Intel Xeon).", "r²SCAN+rVV10 relaxation of the stack in our DFT code, 16 runs (154 atoms): 95 to 404 s each on 16 vCPUs (AMD EPYC, Intel Xeon)."]}